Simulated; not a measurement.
{"formula": "TaMn4Ni15", "space_group": "P4/mmm", "property": "magnetic ground state among collinear orders", "method": {"name": "r²SCAN", "program": "dft", "known_error": "On metals of V to Ni other than oxides and halides in our tests, it told rightly whether a magnet has a net moment or is an antiferromagnet in 82 of 96, made strong magnets' net moments 14% too large on average, and gave moments to 13 of 22 that have no magnetic order. Its competing phases and elements may have used any of our builds. Put on one zero, their energies agreed within 0.13 meV per atom in nine of ten, but about one magnetic run in fifty ended in another state."}, "notes": ["The moments are spins alone, and a site's is that within a sphere whose radius is about 0.4 of its atom's shortest bond.", "A label such as Mn1 counts that element's sites, in the structure's order.", "The values with spin–orbit coupling rest on a further run, with no atom moved and the spins started along c. All the others leave it out.", "Moments that are too large can reverse the polarisation's sign, as they do in iron.", "In our tests r²SCAN made most magnetic metals' net moments too large, a few by over half. A weak moment can be several times too large, and even a large one may not be real."], "caution": "Some of these results are doubtful; see the notes after them.", "structure": {"cell": {"a": 3.575, "c": 17.777}, "sites": [["Ta", "1a", 0, 0, 0], ["Mn", "2g", 0, 0, 0.2049], ["Mn", "2g", 0, 0, 0.4013], ["Ni", "1c", 0.5, 0.5, 0], ["Ni", "2e", 0, 0.5, 0.5], ["Ni", "2h", 0.5, 0.5, 0.2016], ["Ni", "2h", 0.5, 0.5, 0.4009], ["Ni", "4i", 0, 0.5, 0.1025], ["Ni", "4i", 0, 0.5, 0.3023]], "relaxed_in": "r²SCAN", "starting_structure": "a calculated one from the Alexandria database"}, "values": {"magnetic_order": "ferromagnetic", "kind_of_order_is_decided_in_this_method": false, "net_moment_μB_per_formula_unit": 21.91, "magnetisation_T": 1.12, "site_moments_μB": {"Ta": -0.06, "Mn1": 3.64, "Mn2": 3.54, "Ni2": 0.74, "Ni3": 0.65, "Ni4": 0.75, "Ni5": 0.28, "Ni6": 0.75}, "spin_polarisation_at_fermi_level_percent": -38, "with_spin_orbit": {"sizes_of_spin_moments_μB": {"Mn": {"from": 3.55, "to": 3.65}, "Ni": {"from": 0.01, "to": 0.76}}, "net_spin_moment_μB_per_formula_unit": 22.04}, "without_it_on_the_same_k_points": {"sizes_of_spin_moments_μB": {"Mn": {"from": 3.55, "to": 3.65}, "Ni": {"from": 0.01, "to": 0.76}}, "net_spin_moment_μB_per_formula_unit": 22.06}, "list_of_orders": [{"order": "parallel spins", "energy_meV_per_magnetic_atom": 0}, {"order": "spins opposed in none of the Mn1–Mn2 pairs at 3.49 Å, none of the Mn2–Mn2 pairs at 3.51 Å, none of the Mn1–Mn1 pairs at 3.57 Å and all at 7.29 Å", "energy_meV_per_magnetic_atom": 0.6}, {"order": "spins opposed in half of the Mn1–Mn2 pairs at 3.49 Å, none of the Mn2–Mn2 pairs at 3.51 Å, none of the Mn1–Mn1 pairs at 3.57 Å and all at 7.29 Å", "energy_meV_per_magnetic_atom": 28}, {"order": "spins opposed in all of the Mn1–Mn2 pairs at 3.49 Å, none of the Mn2–Mn2 pairs at 3.51 Å, none of the Mn1–Mn1 pairs at 3.57 Å and none at 7.29 Å", "energy_meV_per_magnetic_atom": 56}]}, "ground_state": {"method": "r²SCAN", "program": "dft", "energy_above_hull_meV_per_atom": 6}, "notes_on_the_results": {"notes": ["By their coarse meshes of k-points, the list's energies can be several meV off.", "The polarisation is averaged over about 0.1 eV, and is negative since it favours the minority spin.", "The magnetic order is undecided, since the lowest states are too close to rank with confidence. One of them has opposed spins and no net moment, and the values are for another.", "This is the lowest state found from 28 collinear starts. The list's distances and energies, per magnetic atom, are from rougher runs with fewer k-points, on the structure relaxed from parallel spins. With the full k-points, and relaxed only where that promised a gain, the best other state lies 0.5 meV per magnetic atom higher. The list leaves out further states, from +32 up. The atoms that count as magnetic here are all of the Mn and 2/3 of the Ni."]}}